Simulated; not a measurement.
{"material": "amorphous SiO₂/largely crystalline HfO₂ with an oxide layer of 75% Sm and 25% Ga", "family": "dipole layers between amorphous silica and largely crystalline hafnia", "design": {"dopant": "Sm", "codopant": "Ga", "share": 25}, "added_cations_1e14_per_cm2": {"Ga": 1.81, "Sm": 5.44}, "method": "Learned potentials made this structure. NEP89 quenched the two films, and PET-MAD relaxed them, and then, with every mass set to 25 u, melted the middle of the stack at 5000 K, held it at 3200 K for 4.5 ps, cooled it to 1400 K in 9 ps and then to 100 K, and relaxed it. r²SCAN in our DFT code at 500 eV (PAW, Γ point, dipole correction) then relaxed it for up to 12 steps, towards 0.12 eV/Å. Atoms tagged 0 stayed where the potentials put them, and those tagged 2 moved as one body. The undoped stacks' and crystalline oxides' values were calculated beforehand in our DFT code, with the same PAW files. A threshold shift is the vacuum step of a blank, which is the same stack with a layer of HfO₂, less this stack's. The learned potential is poor for open 4f shells, so it melted Y in place of Sm, and only the DFT relaxation tells the two apart. There Sm is trivalent, with its 4f electrons held in the core, so their levels are left out of the gap.", "check_against_measurements": "This method missed its check: for six elements, differences between mean shifts were 0.32 V off, where 0.25 was allowed and predicting no change gives 0.44. That supports a large change's direction, and not its size. The other quantities are unchecked. No measured shift was compared for Ga. No measured shift was compared for Sm.", "limits": "There is no silicon channel, gate metal or fixed charge, and the layer was put at the interface by hand. The potentials have no explicit long-range electrostatics. PET-MAD's energies favour large dipoles more than r²SCAN's do, so it probably exaggerates differences between layers. The slab's free faces can set its gap. The melt's height is fixed by an assumed volume for each oxide, which the added thickness mostly repeats.", "note": "This is one small glass. Its step scatters from glass to glass by 0.6 to 1.2 V, depending on the layer, so only the mean of many is a prediction. A state's shares are as our DFT code divides it among the atoms, and another division would give other shares.", "caution": "Some of these results are doubtful; see the notes after them.", "zero_of_the_shifts": "The blank only adds HfO₂ to HfO₂, which should shift nothing, yet its vacuum step lies 0.26 ± 0.05 V from that of the stack with no layer, for an unknown cause. So the zero of these shifts is unsure by about that much, and those from the blank were mostly more negative than the measured ones.", "threshold_shift_of_all_cells_V": {"mean": -0.354, "standard_error": 0.072, "cells": 126, "mean_from_the_stack_with_no_layer": -0.102}, "r2SCAN": {"vacuum_step_hafnia_less_silica_eV": -1.296, "slab_gap_eV": 4.22, "highest_filled_state_shares": {"O": 0.94, "Si": 0.0, "Hf": 0.02, "Sm": 0.04, "Ga": 0.0}, "lowest_empty_state_shares": {"O": 0.57, "Si": 0.05, "Hf": 0.17, "Sm": 0.06, "Ga": 0.16}, "threshold_shift_V": -0.093, "largest_force_left_eV_per_angstrom": 0.1, "dopants": {"Ga": {"effective_coordination_number": 4.46, "oxygen_bond_angstrom": 1.9, "share_of_its_oxygens_on_Si": 0.44, "share_of_its_oxygens_on_Hf": 0.44}, "Sm": {"effective_coordination_number": 5.72, "oxygen_bond_angstrom": 2.35, "share_of_its_oxygens_on_Si": 0.27, "share_of_its_oxygens_on_Hf": 0.69}}, "Si_O_Si_bridges": 44, "oxygens_on_one_Si": 8, "O_O_bonds": 0}, "structure_from_the_learned_potentials": {"cell_angstrom": [10.5, 10.5, 29.0], "elements": "O O O Si O O Si Si O O O O O O Si O O Si Si O O O Si O O Si Si Si Si O O O Si Si O O O O O O O O O Si O Si O O O O O O Si Si Si O Si O Si O Si O O Si O Si Si O O O O O O O Hf O O O Hf O O O Hf O O O O Hf Hf Hf O Hf Hf Hf O Hf Hf O Hf O Hf Hf O O O Hf Hf O O O O O Hf O O O Hf O O O Hf Hf O Hf O Hf Hf O O O O O O O O O Hf O O O O O O O O O Sm Ga O Sm O O O O Sm O Sm O Sm O Sm O Ga O", "tags": "00101011101100111000011000001111010101111000110011001100011111110000110021212221121112122211212111211121221221111212221222212111111222112222121211111111111111111111", "positions_angstrom": [[1.993, 1.491, 8.824], [4.124, 2.274, 7.427], [1.745, 9.801, 12.166], [9.264, 4.665, 5.902], [8.698, 9.159, 10.194], [5.684, 2.677, 5.395], [4.636, 9.718, 9.517], [4.062, 3.846, 11.092], [8.268, 1.189, 10.229], [8.797, 4.752, 7.457], [7.203, 8.504, 12.254], [1.091, 5.845, 9.806], [2.145, 7.383, 7.887], [10.11, 0.345, 8.579], [6.754, 4.966, 10.209], [9.894, 8.141, 12.426], [3.57, 3.52, 9.612], [0.971, 0.713, 7.816], [4.201, 2.12, 5.821], [4.209, 0.537, 5.459], [8.827, 8.846, 5.912], [4.104, 2.505, 11.979], [8.667, 10.442, 9.214], [0.707, 1.694, 6.534], [6.186, 9.282, 5.892], [2.077, 8.446, 6.654], [9.853, 7.606, 6.222], [4.667, 9.713, 6.28], [5.038, 1.176, 11.849], [5.026, 7.164, 12.624], [9.785, 6.162, 14.536], [6.488, 4.799, 8.617], [0.854, 7.152, 8.852], [0.571, 5.313, 13.998], [7.365, 2.613, 7.526], [5.586, 4.338, 11.12], [4.688, 10.034, 7.868], [3.128, 9.36, 9.983], [2.254, 7.327, 11.668], [0.788, 8.426, 9.886], [4.171, 0.229, 12.873], [10.065, 7.369, 7.848], [2.804, 2.816, 5.248], [7.881, 3.848, 8.444], [5.038, 0.59, 10.325], [8.201, 1.35, 11.886], [1.689, 9.894, 7.259], [1.978, 3.761, 7.525], [0.556, 5.273, 12.356], [6.952, 6.438, 10.784], [3.549, 8.567, 5.979], [7.71, 10.076, 7.915], [2.631, 10.495, 13.373], [1.685, 5.827, 11.344], [2.926, 2.761, 8.394], [8.186, 3.61, 5.229], [1.425, 3.113, 6.14], [5.509, 8.503, 10.176], [8.698, 8.978, 11.829], [8.795, 10.47, 12.509], [6.068, 7.637, 11.491], [9.168, 2.426, 12.66], [6.588, 1.483, 12.256], [1.978, 8.756, 10.929], [9.304, 6.249, 5.486], [7.235, 2.443, 5.904], [7.643, 9.903, 6.305], [7.726, 0.898, 5.613], [8.134, 3.97, 10.07], [2.989, 4.9, 11.648], [0.268, 4.088, 5.569], [0.856, 7.983, 5.671], [8.315, 4.841, 23.718], [9.469, 8.434, 20.11], [1.771, 3.088, 23.342], [1.612, 4.671, 19.855], [8.313, 1.341, 23.714], [0.299, 10.089, 21.957], [9.686, 8.338, 22.243], [4.172, 1.296, 19.899], [1.543, 10.363, 18.115], [0.297, 3.09, 21.955], [8.326, 10.415, 16.278], [1.658, 1.498, 20.019], [9.137, 4.888, 19.895], [3.022, 10.096, 21.759], [4.224, 8.373, 20.074], [1.772, 10.089, 23.344], [1.772, 6.587, 23.338], [7.022, 6.588, 23.346], [3.416, 1.144, 16.281], [2.979, 3.155, 19.617], [4.438, 8.341, 22.24], [2.945, 10.054, 19.658], [3.066, 8.341, 23.71], [8.005, 10.003, 19.593], [8.139, 6.812, 19.608], [9.552, 1.427, 15.476], [7.018, 3.088, 23.343], [1.325, 3.059, 17.8], [7.91, 2.875, 19.649], [0.069, 4.692, 18.354], [0.623, 1.34, 23.77], [6.882, 9.673, 17.711], [3.066, 4.838, 23.709], [9.685, 1.339, 22.243], [0.298, 1.382, 18.633], [5.874, 8.342, 23.771], [5.548, 3.088, 21.952], [9.443, 10.266, 18.015], [9.392, 1.268, 20.156], [5.54, 7.352, 16.23], [5.429, 8.089, 18.226], [3.024, 6.59, 21.754], [3.996, 4.864, 15.629], [5.55, 6.59, 21.956], [4.433, 1.338, 22.243], [0.625, 4.842, 23.768], [1.718, 8.351, 19.732], [8.273, 10.089, 21.759], [7.021, 10.089, 23.343], [9.684, 4.839, 22.243], [8.316, 8.339, 23.716], [5.29, 5.016, 17.247], [0.625, 8.336, 23.769], [2.716, 6.454, 19.649], [0.349, 8.384, 18.222], [6.677, 3.492, 18.184], [4.062, 3.327, 17.816], [4.027, 9.634, 17.826], [6.649, 6.28, 18.365], [8.272, 6.589, 21.76], [0.3, 6.588, 21.949], [5.873, 4.839, 23.767], [6.846, 8.359, 19.862], [1.072, 6.447, 18.211], [4.437, 4.839, 22.238], [5.872, 1.338, 23.769], [3.019, 3.084, 21.756], [3.064, 1.34, 23.718], [4.139, 4.799, 20.166], [8.27, 3.092, 21.759], [6.762, 4.869, 15.839], [5.552, 10.09, 21.95], [3.996, 6.516, 18.124], [8.793, 8.769, 15.334], [2.673, 3.118, 15.925], [2.632, 9.954, 16.44], [6.907, 1.36, 16.215], [5.318, 1.279, 17.754], [1.693, 1.249, 13.901], [6.877, 1.18, 19.558], [1.809, 6.333, 14.391], [9.374, 4.975, 16.836], [8.089, 6.66, 16.015], [0.719, 3.757, 14.568], [8.107, 3.248, 16.285], [2.744, 9.337, 14.554], [0.344, 8.175, 14.334], [1.162, 8.679, 16.412], [4.056, 6.84, 14.538], [9.291, 2.778, 18.196], [10.462, 2.058, 13.943], [9.063, 7.391, 17.903]]}, "structure_after_r2SCAN": {"cell_angstrom": [10.5, 10.5, 29.0], "elements": "O O O Si O O Si Si O O O O O O Si O O Si Si O O O Si O O Si Si Si Si O O O Si Si O O O O O O O O O Si O Si O O O O O O Si Si Si O Si O Si O Si O O Si O Si Si O O O O O O O Hf O O O Hf O O O Hf O O O O Hf Hf Hf O Hf Hf Hf O Hf Hf O Hf O Hf Hf O O O Hf Hf O O O O O Hf O O O Hf O O O Hf Hf O Hf O Hf Hf O O O O O O O O O Hf O O O O O O O O O Sm Ga O Sm O O O O Sm O Sm O Sm O Sm O Ga O", "tags": "00101011101100111000011000001111010101111000110011001100011111110000110021212221121112122211212111211121221221111212221222212111111222112222121211111111111111111111", "positions_angstrom": [[1.993, 1.491, 8.824], [4.124, 2.274, 7.427], [1.679, 9.812, 12.005], [9.264, 4.665, 5.902], [8.651, 9.133, 10.078], [5.684, 2.677, 5.395], [4.669, 9.683, 9.471], [4.113, 3.85, 11.078], [8.223, 1.177, 10.182], [8.797, 4.752, 7.457], [7.144, 8.566, 12.159], [1.152, 5.831, 9.75], [2.145, 7.383, 7.887], [10.11, 0.345, 8.579], [6.805, 4.966, 10.203], [9.801, 7.933, 12.097], [3.575, 3.522, 9.615], [0.971, 0.713, 7.816], [4.201, 2.12, 5.821], [4.209, 0.537, 5.459], [8.827, 8.846, 5.912], [4.146, 2.503, 11.965], [8.66, 10.447, 9.173], [0.707, 1.694, 6.534], [6.186, 9.282, 5.892], [2.077, 8.446, 6.654], [9.853, 7.606, 6.222], [4.667, 9.713, 6.28], [5.026, 1.139, 11.782], [4.972, 7.145, 12.319], [9.584, 5.927, 14.116], [6.495, 4.792, 8.621], [0.854, 7.152, 8.852], [0.39, 5.06, 13.763], [7.365, 2.613, 7.526], [5.635, 4.344, 11.117], [4.688, 10.034, 7.868], [3.22, 9.181, 9.998], [2.101, 7.282, 11.741], [0.79, 8.433, 9.841], [4.164, 0.153, 12.745], [10.065, 7.369, 7.848], [2.804, 2.816, 5.248], [7.881, 3.848, 8.444], [5.0, 0.583, 10.258], [8.159, 1.266, 11.827], [1.689, 9.894, 7.259], [1.978, 3.761, 7.525], [0.544, 4.987, 12.127], [7.056, 6.444, 10.729], [3.549, 8.567, 5.979], [7.71, 10.076, 7.915], [2.627, 10.419, 13.202], [1.687, 5.741, 11.291], [2.926, 2.761, 8.394], [8.186, 3.61, 5.229], [1.425, 3.113, 6.14], [5.649, 8.504, 9.985], [8.659, 8.916, 11.688], [8.877, 10.403, 12.381], [6.104, 7.649, 11.322], [9.03, 2.362, 12.669], [6.568, 1.368, 12.23], [1.98, 8.691, 10.879], [9.304, 6.249, 5.486], [7.235, 2.443, 5.904], [7.643, 9.903, 6.305], [7.726, 0.898, 5.613], [8.167, 3.962, 10.059], [3.069, 4.939, 11.644], [0.268, 4.088, 5.569], [0.856, 7.983, 5.671], [8.255, 4.633, 23.266], [9.422, 8.218, 19.694], [1.711, 2.88, 22.89], [1.564, 4.474, 19.444], [8.252, 1.134, 23.262], [0.239, 9.881, 21.505], [9.626, 8.13, 21.791], [4.114, 1.091, 19.489], [1.51, 10.184, 17.687], [0.237, 2.882, 21.503], [8.299, 10.199, 15.888], [1.588, 1.29, 19.579], [9.079, 4.675, 19.473], [2.962, 9.888, 21.307], [4.166, 8.151, 19.643], [1.711, 9.881, 22.892], [1.712, 6.38, 22.886], [6.962, 6.381, 22.894], [3.412, 0.893, 15.83], [2.902, 2.94, 19.179], [4.377, 8.133, 21.788], [2.888, 9.872, 19.239], [3.006, 8.133, 23.258], [7.961, 9.797, 19.168], [8.091, 6.602, 19.161], [9.721, 1.077, 15.264], [6.958, 2.88, 22.891], [1.293, 2.861, 17.401], [7.884, 2.672, 19.188], [0.021, 4.475, 17.946], [0.562, 1.132, 23.318], [6.84, 9.496, 17.298], [3.006, 4.63, 23.256], [9.625, 1.131, 21.791], [0.24, 1.185, 18.168], [5.814, 8.135, 23.319], [5.487, 2.88, 21.5], [9.415, 10.041, 17.626], [9.35, 1.081, 19.703], [5.514, 7.305, 15.816], [5.377, 7.889, 17.828], [2.964, 6.383, 21.302], [3.985, 4.68, 15.266], [5.49, 6.383, 21.504], [4.373, 1.13, 21.791], [0.564, 4.634, 23.316], [1.672, 8.167, 19.327], [8.213, 9.882, 21.307], [6.96, 9.881, 22.89], [9.623, 4.632, 21.791], [8.256, 8.131, 23.264], [5.243, 4.742, 16.901], [0.564, 8.129, 23.317], [2.663, 6.259, 19.207], [0.293, 8.182, 17.85], [6.632, 3.261, 17.731], [4.002, 3.095, 17.4], [3.984, 9.42, 17.44], [6.6, 6.068, 17.92], [8.212, 6.381, 21.308], [0.24, 6.381, 21.497], [5.813, 4.631, 23.315], [6.802, 8.142, 19.428], [0.993, 6.25, 17.836], [4.376, 4.631, 21.786], [5.811, 1.131, 23.317], [2.958, 2.877, 21.303], [3.004, 1.133, 23.266], [4.1, 4.594, 19.697], [8.209, 2.885, 21.306], [6.627, 4.664, 15.418], [5.492, 9.882, 21.498], [3.947, 6.317, 17.673], [8.779, 8.621, 14.883], [2.622, 2.923, 15.449], [2.602, 9.738, 16.114], [6.95, 1.161, 15.676], [5.324, 1.065, 17.282], [1.734, 1.219, 13.669], [6.857, 0.977, 19.138], [1.646, 5.994, 14.238], [9.292, 4.878, 16.51], [7.9, 6.556, 15.603], [0.47, 3.534, 14.377], [8.154, 3.104, 15.671], [2.705, 9.161, 14.251], [0.353, 7.972, 13.992], [1.2, 8.407, 16.094], [3.951, 6.714, 14.24], [9.249, 2.588, 17.726], [10.445, 1.809, 13.73], [8.978, 7.28, 17.492]]}, "notes_on_the_results": {"known_limit": "Where our DFT code holds a lanthanide's 4f shell in the core, it uses pslibrary's PAW files with an added f projector. That projector was set by agreement with VASP, so a repeat in VASP isn't wholly independent. "}, "run_times": ["melt and quench of 2 cells with the learned potential PET-MAD, 64 runs (164 atoms): 3,313 to 5,301 s each on 4 vCPUs (AMD EPYC, Intel Xeon).", "r²SCAN relaxation in our DFT code, 128 runs (164 atoms): 157 to 1,051 s each on 16 vCPUs (AMD EPYC, Intel Xeon).", "HSE06 single point in our DFT code, 4 runs (164 atoms): 526 to 1,251 s each on 16 vCPUs (AMD EPYC, Intel Xeon)."]}